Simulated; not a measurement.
{"formula": "Fe5V(PO4)6", "space_group": "P1", "property": "Bader charges", "method": {"name": "r²SCAN+U (U = 2.5 eV on Fe and 1 eV on V), with Bader's analysis of the density", "program": "our DFT code", "known_error": "In our tests on over 100 crystals, our DFT code's and VASP's mean charges of an element differed by 0.01 e in the median, and by about 0.3 e at most, in perchlorates, where our DFT code's match a calculation with all the electrons."}, "notes": ["Sites are numbered by element in the order of the structure's list, and are given only where an element's atoms differ by 0.05 e or more.", "A Bader charge is not an oxidation state: in a salt it's usually smaller, and in an alloy it also counts how the atoms share the space.", "Our own script averages the atoms' charges, and gives any maximum of the density on a bond between two like atoms of a non-metal or metalloid to those atoms.", "The remaining notes are on the crystal's structure and ground state.", "In our tests on oxides, the gap in r²SCAN with a U missed measured ones by 0.5 eV on average, and was about as often too wide as too narrow.", "r²SCAN+U can choose the wrong magnetic order, or give one to a crystal that really has none.", "With a U, an order of the d orbitals can distort a crystal far more than it really does."], "caution": "The crystal's structure or ground state is in some doubt; see the notes after the results.", "values": {"mean_charges_e": {"Fe": 1.96, "V": 2.32, "P": 3.9, "O": -1.48}, "charges_of_unlike_sites_e": {"Fe1": 2.07, "Fe2": 1.59, "Fe3": 2.05, "Fe4": 2.05, "Fe5": 2.05, "O1": -1.48, "O2": -1.46, "O3": -1.51, "O4": -1.42, "O5": -1.5, "O6": -1.46, "O7": -1.51, "O8": -1.49, "O9": -1.42, "O10": -1.48, "O11": -1.47, "O12": -1.49, "O13": -1.42, "O14": -1.48, "O15": -1.48, "O16": -1.49, "O17": -1.49, "O18": -1.49, "O19": -1.48, "O20": -1.5, "O21": -1.49, "O22": -1.52, "O23": -1.48, "O24": -1.5}, "mean_basin_volumes_Å3": {"Fe": 8.4, "V": 6.8, "P": 2.8, "O": 15.0}}, "structure": {"cell": {"a": 8.368, "b": 8.393, "c": 8.41, "alpha": 61.24, "beta": 61.39, "gamma": 61.41}, "sites": [["Fe", "1a", 0, 0, 0], ["Fe", "1a", 0.1406, 0.142, 0.1437], ["Fe", "1a", 0.4956, 0.4962, 0.4966], ["Fe", "1a", 0.6413, 0.6418, 0.6428], ["Fe", "1a", 0.7884, 0.7899, 0.7911], ["V", "1a", 0.2842, 0.286, 0.2869], ["P", "1a", 0.0948, 0.3949, 0.6845], ["P", "1a", 0.1905, 0.8942, 0.6007], ["P", "1a", 0.3947, 0.6838, 0.0953], ["P", "1a", 0.5977, 0.1908, 0.8958], ["P", "1a", 0.684, 0.0962, 0.3957], ["P", "1a", 0.8932, 0.6005, 0.1933], ["O", "1a", 0.0317, 0.8301, 0.6352], ["O", "1a", 0.0498, 0.3987, 0.216], ["O", "1a", 0.0814, 0.2384, 0.8811], ["O", "1a", 0.1443, 0.3228, 0.524], ["O", "1a", 0.1484, 0.9629, 0.7563], ["O", "1a", 0.2115, 0.053, 0.4006], ["O", "1a", 0.2405, 0.882, 0.0793], ["O", "1a", 0.2461, 0.4731, 0.6399], ["O", "1a", 0.3214, 0.5239, 0.1431], ["O", "1a", 0.3903, 0.7334, 0.5876], ["O", "1a", 0.3958, 0.2116, 0.0533], ["O", "1a", 0.472, 0.6372, 0.2475], ["O", "1a", 0.524, 0.1458, 0.3218], ["O", "1a", 0.5537, 0.6897, 0.8958], ["O", "1a", 0.5854, 0.3906, 0.735], ["O", "1a", 0.633, 0.0329, 0.8311], ["O", "1a", 0.6387, 0.2469, 0.4738], ["O", "1a", 0.6901, 0.8956, 0.5533], ["O", "1a", 0.7315, 0.5872, 0.3923], ["O", "1a", 0.7529, 0.1481, 0.9667], ["O", "1a", 0.8295, 0.6373, 0.034], ["O", "1a", 0.8825, 0.0831, 0.2405], ["O", "1a", 0.8943, 0.5527, 0.691], ["O", "1a", 0.9632, 0.7551, 0.1535]], "relaxed_in": "r²SCAN+U (U = 2.5 eV on Fe and 1 eV on V)", "starting_structure": "a calculated one from the Materials Project"}, "ground_state": {"method": "r²SCAN+U", "program": "our DFT code", "energy_above_hull_meV_per_atom": 26, "magnetic_order": "ferrimagnetic"}, "notes_on_the_results": {"notes": ["The remaining notes are on the crystal's structure and ground state.", "The crystal's structure is within 0.1 Å of space group R3.", "The crystal's relaxation began in space group R3 with 36 atoms in the primitive cell, and didn't keep that symmetry."]}, "run_times": {"this_property": ["Our DFT code, r²SCAN+U single point with Bader charges (36 atoms, 5×5×5 k-mesh, spin-polarised): 5.2 min on 16 vCPUs (AMD EPYC)."]}}